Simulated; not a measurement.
{"formula": "KZn(HSO4)(SO4)·2H2O", "space_group": "P1", "property": "electric field gradients and quadrupole couplings", "method": {"name": "r²SCAN", "program": "dft", "known_error": "In our tests on 74 crystals, 83 quadrupole couplings of various elements lay typically 10% from the measured ones, and within 25% four times in five, though small ones can be far off."}, "notes": ["The gradients are for atoms at rest. Vzz is the tensor's principal value of largest size. A coupling is the size of eQVzz/h, for the isotope's tabulated quadrupole moment Q (Stone, IAEA, INDC(NDS)-0833, 2021). A site's number counts its element's sites in the structure's order.", "Our tests had no ²H. Where water or a CH₃, NH₃ or NH₄ group turns, a measured coupling is an average, and can be far smaller.", "The remaining notes are on the crystal's structure and ground state.", "The gap in r²SCAN is typically 20 to 30% too narrow, by our tests."], "caution": "Some of these results are doubtful; see the notes after them.", "structure": {"cell": {"a": 4.555, "b": 5.8, "c": 8.163, "alpha": 103.12, "beta": 98.85, "gamma": 95.93}, "sites": [["K", "1a", 0.017, 0.0041, -0.0001], ["Zn", "1a", 0.0077, 0.0055, 0.5097], ["H", "1a", 0.062, 0.6601, 0.6728], ["H", "1a", 0.3843, 0.7259, 0.6344], ["H", "1a", 0.4989, 0.5302, 0.0179], ["H", "1a", 0.619, 0.2652, 0.3902], ["H", "1a", 0.9276, 0.3368, 0.3392], ["S", "1a", 0.3915, 0.6815, 0.2663], ["S", "1a", 0.6091, 0.3158, 0.7465], ["O", "1a", 0.2005, 0.7886, 0.6537], ["O", "1a", 0.2157, 0.8799, 0.2995], ["O", "1a", 0.2163, 0.4465, 0.2349], ["O", "1a", 0.3573, 0.2842, 0.6], ["O", "1a", 0.4996, 0.7006, 0.0978], ["O", "1a", 0.4944, 0.2997, 0.9054], ["O", "1a", 0.6548, 0.7125, 0.402], ["O", "1a", 0.7862, 0.5517, 0.7728], ["O", "1a", 0.7915, 0.1189, 0.7094], ["O", "1a", 0.7955, 0.2034, 0.3554]], "relaxed_in": "r²SCAN", "starting_structure": "a calculated one from the Materials Project"}, "values": {"sites": {"K": {"Vzz_1e21_V_per_m2": -1.91, "asymmetry": 0.99, "isotope": "39K", "quadrupole_coupling_size_MHz": 2.78, "highest_NQR_line_MHz": 1.6}, "Zn": {"Vzz_1e21_V_per_m2": 1.02, "asymmetry": 0.96, "Vzz_axis": "at 58° to its shortest bond (to O)", "isotope": "67Zn", "quadrupole_coupling_size_MHz": 3.01, "highest_NQR_line_MHz": 0.8}, "H1": {"Vzz_1e21_V_per_m2": 3.34, "asymmetry": 0.12, "isotope": "2H", "quadrupole_coupling_size_MHz": 0.231, "highest_NQR_line_MHz": 0.18}, "H2": {"Vzz_1e21_V_per_m2": 4.08, "asymmetry": 0.1, "isotope": "2H", "quadrupole_coupling_size_MHz": 0.282, "highest_NQR_line_MHz": 0.219}, "H3": {"Vzz_1e21_V_per_m2": 1.51, "asymmetry": 0.31, "isotope": "2H", "quadrupole_coupling_size_MHz": 0.104, "highest_NQR_line_MHz": 0.086}, "H4": {"Vzz_1e21_V_per_m2": 3.98, "asymmetry": 0.1, "isotope": "2H", "quadrupole_coupling_size_MHz": 0.275, "highest_NQR_line_MHz": 0.213}, "H5": {"Vzz_1e21_V_per_m2": 3.6, "asymmetry": 0.11, "isotope": "2H", "quadrupole_coupling_size_MHz": 0.249, "highest_NQR_line_MHz": 0.194}, "S1": {"Vzz_1e21_V_per_m2": 3.89, "asymmetry": 0.39, "isotope": "33S", "quadrupole_coupling_size_MHz": 6.53, "highest_NQR_line_MHz": 3.34}, "S2": {"Vzz_1e21_V_per_m2": -0.99, "asymmetry": 0.73, "isotope": "33S", "quadrupole_coupling_size_MHz": 1.67, "highest_NQR_line_MHz": 0.905}, "O1": {"Vzz_1e21_V_per_m2": -14.2, "asymmetry": 0.71, "isotope": "17O", "quadrupole_coupling_size_MHz": 8.81, "highest_NQR_line_MHz": 2.45}, "O2": {"Vzz_1e21_V_per_m2": 13.7, "asymmetry": 0.24, "isotope": "17O", "quadrupole_coupling_size_MHz": 8.49, "highest_NQR_line_MHz": 2.52}, "O3": {"Vzz_1e21_V_per_m2": 13.0, "asymmetry": 0.16, "isotope": "17O", "quadrupole_coupling_size_MHz": 8.07, "highest_NQR_line_MHz": 2.41}, "O4": {"Vzz_1e21_V_per_m2": 13.8, "asymmetry": 0.18, "isotope": "17O", "quadrupole_coupling_size_MHz": 8.54, "highest_NQR_line_MHz": 2.55}, "O5": {"Vzz_1e21_V_per_m2": 14.6, "asymmetry": 0.71, "isotope": "17O", "quadrupole_coupling_size_MHz": 9.02, "highest_NQR_line_MHz": 2.5}, "O6": {"Vzz_1e21_V_per_m2": 13.6, "asymmetry": 0.21, "isotope": "17O", "quadrupole_coupling_size_MHz": 8.44, "highest_NQR_line_MHz": 2.51}, "O7": {"Vzz_1e21_V_per_m2": 13.6, "asymmetry": 0.1, "isotope": "17O", "quadrupole_coupling_size_MHz": 8.42, "highest_NQR_line_MHz": 2.52}, "O8": {"Vzz_1e21_V_per_m2": 13.3, "asymmetry": 0.1, "isotope": "17O", "quadrupole_coupling_size_MHz": 8.24, "highest_NQR_line_MHz": 2.47}, "O9": {"Vzz_1e21_V_per_m2": 14.1, "asymmetry": 0.19, "isotope": "17O", "quadrupole_coupling_size_MHz": 8.7, "highest_NQR_line_MHz": 2.59}, "O10": {"Vzz_1e21_V_per_m2": -13.8, "asymmetry": 0.75, "isotope": "17O", "quadrupole_coupling_size_MHz": 8.56, "highest_NQR_line_MHz": 2.36}}}, "ground_state": {"method": "r²SCAN", "program": "dft", "energy_above_hull_meV_per_atom": 3, "magnetic_order": "none"}, "notes_on_the_results": {"notes": ["Where the asymmetry is near 1, Vzz's sign and axis say little."]}, "run_times": {"this_property": ["r²SCAN single point with electric field gradients (19 atoms, 192 k-points): 20 s on 16 vCPUs (Intel Xeon)."]}}